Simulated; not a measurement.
{"material": "amorphous In₆₅Hf₂₄Zr₁₁ oxide", "nominal_atomic_percent": {"Hf": 8.97, "In": 24.3, "O": 62.62, "Zr": 4.11}, "how_its_cells_were_made": "The learned potential PET-MAD-S 1.6 cooled 6 melts of about 99 atoms (starting temperature 4100 to 4500 K) at 95 to 280 K/ps, with its pressure corrected to DFT's, to 45% of their starting temperature, and then to 300 K in a few ps. VASP, in r²SCAN+rVV10 without spin, then relaxed each glass's atoms and volume at 0 K. Springs kept the hot anions from pairing. So fast a quench leaves more disorder than a real glass has, and the composition may really crystallise or unmix.", "cell": "Number 2 of 6. One cell's values scatter about the glass's.", "atoms_in_the_cell": {"Hf": 9, "In": 24, "O": 62, "Zr": 4}, "structure": {"method": "A learned potential's quench, last relaxed in r²SCAN+rVV10 by our DFT code.", "cubic_cell_side_angstrom": 10.847, "positions_angstrom": {"Hf": [[7.34, 4.32, 4.72], [8.0, 4.55, 8.62], [4.98, 9.41, 8.04], [4.93, 3.98, 8.77], [3.53, 4.43, 5.55], [6.7, 9.6, 0.24], [6.89, 0.78, 2.9], [1.37, 1.64, 1.32], [7.82, 7.08, 6.46]], "In": [[1.9, 10.04, 6.93], [2.62, 1.74, 8.12], [2.49, 6.88, 2.38], [7.59, 3.52, 0.88], [4.85, 1.65, 5.67], [10.27, 1.86, 9.26], [4.67, 4.09, 2.64], [4.03, 9.81, 2.81], [10.59, 4.75, 6.33], [2.66, 4.36, 0.15], [10.09, 7.66, 4.1], [2.67, 6.91, 8.08], [10.65, 5.01, 2.57], [5.07, 6.74, 10.43], [8.71, 7.16, 0.32], [1.74, 2.08, 4.58], [4.41, 7.43, 5.18], [10.82, 5.12, 9.95], [1.2, 9.9, 3.6], [7.15, 1.3, 8.49], [6.97, 7.05, 3.0], [9.65, 0.0, 6.15], [6.76, 9.67, 5.17], [2.37, 9.55, 10.26]], "O": [[9.39, 3.59, 1.86], [5.61, 3.64, 5.36], [8.26, 0.1, 4.53], [3.25, 2.87, 1.45], [10.57, 8.96, 2.49], [4.03, 5.73, 1.22], [9.98, 6.79, 6.09], [9.01, 6.65, 2.37], [9.0, 0.94, 7.82], [3.73, 5.7, 3.92], [3.47, 8.6, 6.77], [3.42, 10.62, 8.58], [8.92, 8.95, 7.11], [8.66, 9.37, 10.65], [6.68, 4.85, 2.69], [3.64, 2.88, 4.17], [2.84, 0.86, 6.0], [10.46, 7.23, 10.11], [5.34, 10.67, 1.47], [2.5, 0.53, 3.02], [0.8, 6.05, 8.01], [0.39, 9.54, 5.5], [5.86, 2.3, 1.98], [10.03, 3.95, 8.26], [3.9, 3.09, 7.16], [5.88, 0.21, 7.03], [6.15, 8.62, 9.43], [0.88, 3.12, 10.51], [2.82, 8.69, 1.29], [6.53, 6.21, 4.97], [1.17, 8.86, 8.56], [6.18, 5.57, 9.06], [6.58, 7.53, 0.9], [3.74, 8.08, 9.44], [7.63, 9.8, 2.12], [8.05, 4.96, 6.57], [8.55, 6.64, 8.36], [1.61, 3.97, 5.8], [5.71, 3.42, 10.61], [3.46, 5.35, 9.36], [5.51, 8.46, 3.7], [3.64, 2.6, 9.66], [6.06, 0.45, 10.01], [1.14, 5.59, 0.95], [0.84, 3.05, 2.85], [0.81, 0.9, 7.96], [2.8, 8.49, 3.96], [8.33, 2.64, 9.85], [8.15, 8.1, 4.63], [9.55, 4.25, 4.48], [10.62, 1.64, 5.16], [6.58, 3.19, 7.91], [5.39, 0.23, 4.24], [8.51, 1.28, 1.77], [7.62, 2.45, 3.96], [3.98, 5.98, 6.72], [10.85, 0.68, 2.63], [6.08, 8.3, 6.61], [0.85, 6.41, 3.65], [8.63, 5.14, 10.56], [0.01, 0.55, 0.08], [2.8, 0.56, 0.32]], "Zr": [[4.67, 1.61, 0.38], [10.26, 7.77, 8.11], [9.57, 10.38, 1.4], [9.62, 2.25, 3.44]]}}, "density": {"method": "The volume that VASP's r²SCAN+rVV10 gave after the learned potential's quench.", "known_error": "It was 4% from the measured density (root mean square) in 45 oxide glasses and dense films.", "g_per_cm3": 7.44}, "thermal_conductivity": {"method": "Calculated by the harmonic theory of Allen and Feldman, in r²SCAN+rVV10 without spin, by our plane-wave PAW DFT code. That relaxed the cell's atoms again at its volume, to 0.003 eV/Å, and found its force constants by perturbation theory, at 500 eV and Γ. They were interpolated to 4×4×4 wavevectors, with the long-ranged forces of the Born charges. A mode's diffusivity sums its couplings to the others by the heat flux, and we gave that sum's delta function a Gaussian's standard deviation of 1.1 meV, which is four spacings of the lower half of the modes. The modes have Bose–Einstein statistics, and the structure is frozen at every temperature. Anharmonicity, the long free paths of sound waves, any electrons' heat and a film's interfaces are left out.", "known_error": "It usually reads low, and it failed its check on films. For about 55 bulk oxide glasses at room temperature, it gave a median 0.8 of the measured value, and 0.65 to 1.1 for eight in ten. About a quarter of those were measured as diffusivities, which we multiplied by our own heat capacities. For 19 oxide and nitride films the median was 0.8 too, but that range was 0.5 to 1.6, and it predicted the changes between one laboratory's films no better than assuming none. In–Zn and In–Ga–Zn oxides read 0.45 to 0.75, and no oxide of Hf or Zr could be checked. Other temperatures are nearly unchecked, and the cold values can be much lower still, as Si₃N₄'s was at 100 K.", "cautions": ["Some of these results are doubtful; see the notes after them."], "at_300_k_w_per_m_k": 0.838, "along_x_y_and_z_at_300_k_w_per_m_k": [0.866, 0.832, 0.816], "by_temperature_w_per_m_k": {"100 K": 0.436, "150 K": 0.593, "200 K": 0.706, "250 K": 0.784, "300 K": 0.838, "400 K": 0.903, "500 K": 0.937, "600 K": 0.958}, "notes_on_the_results": {"cautions": ["In this cell, the Bragg reflections are near or over our limit for a glass, so there may be some crystalline order."]}}, "dielectric_response": {"method": "Perturbation theory in r²SCAN+rVV10 by our DFT code, on a shifted 2×2×2 mesh, with the ions' part from the harmonic modes at Γ. One soft mode can dominate that part in a cell.", "known_error": "These weren't themselves checked against measurements. In 356 oxide cells both constants were a median 2% above those of a method in VASP, whose static constant erred by about 25% against measured oxides. That one was 1.6 to 1.8 times too high for five of nine films with much La or Zr, and only 0.4 to 0.6 of the four highest measured constants, those of Nb₂O₅, SrTa₂O₆, LaLuO₃ and a bismuth borate.", "electronic_dielectric_constant": 4.45, "static_dielectric_constant": 16.8, "mean_born_charges_e": {"Hf": 4.82, "In": 3.36, "O": -2.31, "Zr": 4.86}}, "notes_on_the_results": {"remarks": ["2 of the 6 melts showed Bragg peaks at first, and ended amorphous only when cooled again, faster."]}, "run_times": ["r²SCAN+rVV10 relaxation, perturbation theory with a field and Allen–Feldman sums in our DFT code (99 atoms): 898 s on 16 vCPUs (AMD EPYC)."]}